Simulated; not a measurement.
{"formula": "BiAuSeS", "space_group": "R3m", "property": "Seebeck coefficient against doping and temperature", "of": {"carriers": "electrons"}, "method": {"name": "Boltzmann equation at a constant relaxation time, on HSE06's bands with spin–orbit coupling, as our own script fitted them to its levels and r²SCAN's", "program": "The DFT code and BoltzTraP2 26.3.1", "known_error": "In our tests on 16 doped crystals with gaps under 1 eV in r²SCAN, it missed 66 measured coefficients by 20 μV/K in the median, and nine in ten by under 70."}, "notes": ["BoltzTraP2 interpolated the bands from 447 k-points that symmetry leaves distinct, and misses further points near the edges by about 1 meV.", "Each mass is that of one parabolic band with as many electrons and the same conductivity or Seebeck coefficient. Those are of the electrons alone, and count the undoped crystal's own among them.", "The values without an axis are for grains of all orientations side by side.", "While one sign of carrier conducts, the coefficient depends on how the relaxation time changes with energy, and not on its length. The second set of values has scattering in proportion to the density of states, which in doped crystals missed measurements by more, nearly always falling short, and sometimes had the wrong sign.", "The highest power factor is sought among the dopings of 10¹⁷ to 10²¹ per cm³ that give the coefficient the carriers' own sign, and leave the Fermi level within 0.5 eV of the gap.", "Doping only moves the Fermi level in the static crystal's bands, which is crude at 10²¹ per cm³. Phonon drag and polarons are left out, and whether the crystal can be so doped or so heated isn't calculated.", "The remaining notes are on the crystal's structure and ground state.", "Without spin–orbit coupling, the gap in r²SCAN+rVV10 of a compound of Pb, Bi or Po can be far wider than the real one, as it is in PbTe and Bi₂Te₃.", "With spin–orbit coupling a gap in r²SCAN+rVV10 is usually too narrow, so it needn't be nearer the real one than the gap without."], "caution": "Some of these results are doubtful; see the notes after them.", "structure": {"cell": {"a": 4.242, "c": 22.924}, "sites": [["Bi", "3a", 0, 0, 0], ["Au", "3a", 0, 0, 0.4933], ["Se", "3a", 0, 0, 0.5974], ["S", "3a", 0, 0, 0.3946]], "relaxed_in": "r²SCAN+rVV10", "starting_structure": "a calculated one from the Alexandria database"}, "values": {"net_doping_per_cm3": [1e+18, 1e+19, 1e+20, 1e+21], "seebeck_coefficient_microvolt_per_K": {"300 K": [-352, -169, -55, null], "600 K": [-446, -259, -105, null], "900 K": [-217, -303, -145, null]}, "seebeck_coefficient_with_scattering_by_density_of_states_microvolt_per_K": {"300 K": [-295, -118, -13, null], "600 K": [-383, -192, -44, null], "900 K": [-359, -242, -76, null]}, "seebeck_coefficient_by_axis_microvolt_per_K": {"a": {"300 K": [-353, -170, -57, null], "600 K": [-450, -261, -107, null], "900 K": [-332, -312, -147, null]}, "c": {"300 K": [-341, -159, -35, null], "600 K": [-396, -235, -69, null], "900 K": [371, -184, -114, null]}}, "conductivity_over_relaxation_time_1e18_per_ohm_m_s": {"300 K": [0.099, 0.96, 7.6, null], "600 K": [0.088, 0.85, 7.1, null], "900 K": [0.21, 0.77, 6.4, null]}, "conductivity_over_relaxation_time_by_axis_1e18_per_ohm_m_s": {"a": {"300 K": [0.14, 1.3, 11, null], "600 K": [0.12, 1.2, 10, null], "900 K": [0.26, 1.1, 9.1, null]}, "c": {"300 K": [0.026, 0.24, 1.5, null], "600 K": [0.021, 0.19, 1.3, null], "900 K": [0.1, 0.17, 1.1, null]}}, "undoped_seebeck_coefficient_microvolt_per_K": {"600 K": -208, "900 K": -114}, "undoped_seebeck_coefficient_with_scattering_by_density_of_states_microvolt_per_K": {"600 K": -573, "900 K": -376}, "undoped_seebeck_coefficient_by_axis_microvolt_per_K": {"a": {"600 K": -408, "900 K": -281}, "c": {"600 K": 535, "900 K": 483}}, "undoped_conductivity_over_relaxation_time_1e18_per_ohm_m_s": {"600 K": 0.011, "900 K": 0.18}, "undoped_conductivity_over_relaxation_time_by_axis_1e18_per_ohm_m_s": {"a": {"600 K": 0.012, "900 K": 0.21}, "c": {"600 K": 0.0067, "900 K": 0.12}}, "undoped_carriers_of_each_sign_per_cm3": {"600 K": 8.6e+16, "900 K": 1.7e+18}, "fermi_level_above_the_conduction_band_bottom_eV": {"300 K": [-0.04, 0.04, 0.19, null], "600 K": [-0.14, -0.01, 0.18, null], "900 K": [-0.21, -0.08, 0.14, null]}, "conductivity_mass_in_electron_masses": {"300 K": [0.28, 0.29, 0.37, null], "600 K": [0.32, 0.33, 0.4, null], "900 K": [0.37, 0.38, 0.44, null]}, "seebeck_mass_in_electron_masses": {"300 K": [0.33, 0.34, 0.4, null], "600 K": [0.36, 0.36, 0.41, null], "900 K": [0.39, 0.39, 0.42, null]}, "highest_power_factor_over_relaxation_time_1e10_W_per_m_K2_s": {"300 K": 2.8, "600 K": 8.0, "900 K": 14}, "doping_at_that_power_factor_per_cm3": {"300 K": 2e+19, "600 K": 6e+19, "900 K": 1e+20}, "seebeck_coefficient_at_that_power_factor_microvolt_per_K": {"300 K": -133, "600 K": -134, "900 K": -148}, "gap_of_these_bands_eV": 0.71}, "ground_state": {"method": "r²SCAN+rVV10", "program": "dft", "energy_above_hull_meV_per_atom": 126, "magnetic_order": "none"}, "notes_on_the_results": {"notes": ["The bands are r²SCAN's, corrected by a fit to HSE06's own levels at 53 k-points. Near the edges the fit misses a point that is left out of it by about 2 meV, on average.", "The bands have a gap of 0.71 eV, against a gap of 0.39 eV in r²SCAN with spin–orbit coupling.", "Within 0.3 eV of their bottom, the conduction bands have minima at Γ (one valley).", "The undoped crystal's own electrons and holes change the coefficient by 10 μV/K or more up to 10¹⁹ per cm³ at 900 K, and the second set's often at heavier doping and lower temperature too. Those values hang on the gap, and on giving electrons and holes the same relaxation time.", "The undoped values hang on the gap, and the coefficient above all on the assumption that electrons and holes have the same relaxation time. At 600 K they hold only for a perfect crystal, since a real one's defects can outnumber so few carriers. At 300 K the gap is too wide for the sums to give them.", "A null Seebeck coefficient at one doping is where the Fermi level would lie over 0.5 eV beyond the gap, which wasn't calculated."]}, "run_times": {"this_property": ["r²SCAN single point, 2 runs (4 atoms): 6 s (81 k-points) and 12 s (392 k-points) on 4 vCPUs (AMD EPYC).", "r²SCAN single point with band energies, 3 runs (4 atoms, 242 k-points): from 9 s (bands at 19 k-points) to 18 s (bands at 151 k-points) on 4 vCPUs (AMD EPYC), summing to 41 s.", "r²SCAN+SOC single point with band energies, 5 runs (4 atoms, 196 k-points): from 11 s (bands at 9 k-points) to 54 s (bands at 48 k-points) on 4 vCPUs (Intel Xeon), summing to 2.5 min.", "r²SCAN+SOC single point with band energies, 3 runs (4 atoms, 196 k-points): from 22 s (bands at 130 k-points) to 29 s (bands at 182 k-points) on 16 vCPUs (Intel Xeon), summing to 75 s.", "Gaussian-process model of a hybrid's correction to the bands, 3 runs: 2 to 3 s each on 4 vCPUs (AMD EPYC), summing to 7 s.", "HSE06+SOC single point with band energies, 2 runs (4 atoms, 64 k-points, light settings): 99 s (bands at 19 k-points) and 2.3 min (bands at 24 k-points) on 16 vCPUs (Intel Xeon).", "BoltzTraP2, band interpolation and Boltzmann transport (4 atoms, 6 bands, 447 irreducible k-points): 24 s on 4 vCPUs (AMD EPYC).", "BoltzTraP2, band interpolation and search for valleys (4 atoms, 6 bands, 447 irreducible k-points): 21 s on 4 vCPUs (AMD EPYC).", "Together these used 1.7 vCPU-hours."]}}